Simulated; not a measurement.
{"formula": "V3FeRu4", "space_group": "R-3m", "property": "Mössbauer parameters", "of": {"nucleus": "99Ru"}, "method": {"name": "r²SCAN", "program": "dft", "known_error": "In our tests its isomer shifts missed 11 measured ones by 0.06 mm/s on average, of a range of 1.9."}, "notes": ["The parameters are for atoms at rest. Velocities are for the γ ray of 89.4 keV. The coupling is eQVzz, for the excited level's tabulated quadrupole moment Q of +231 mb (Stone, IAEA, INDC(NDS)-0833, 2021). A site's number counts its element's sites in the structure's order.", "The hyperfine field rests on the calculated magnetic order, leaves out its orbital and dipolar parts, which can be as large, and isn't given as a value. In our tests on two oxides, with parallel spins, it was 0.9 and 2.9 times the measured one.", "The isomer shift is against Ru metal, from the density at the nucleus by a straight line that is fitted to the measured shifts of 11 sites. Four of those are complex ions, which we calculated in salts of our own choice. We haven't compared this nucleus's calculated couplings with measured ones.", "The gradients are those of the magnetic state, whose order, uneven filling of the orbitals or slight distortion can give a site a gradient or an asymmetry that the structure's symmetry forbids.", "The remaining notes are on the crystal's structure and ground state.", "r²SCAN can give a metal moments that are too large, or that the real one lacks, and can choose the wrong order."], "values": {"sites": {"Ru1": {"isomer_shift_mm_per_s": 0.02, "quadrupole_coupling_mm_per_s": 0.17, "Vzz_1e21_V_per_m2": 2.25, "asymmetry": 0, "Vzz_axis": "along c (towards a neighbouring V)", "contact_hyperfine_field_T": null}, "Ru2": {"isomer_shift_mm_per_s": 0.02, "quadrupole_coupling_mm_per_s": -0.12, "Vzz_1e21_V_per_m2": -1.49, "asymmetry": 0, "Vzz_axis": "along c (along its bonds to Fe and V)", "contact_hyperfine_field_T": null}}, "mean_isomer_shift_mm_per_s": 0.02}, "structure": {"cell": {"a": 4.22, "c": 20.703}, "sites": [["V", "3a", 0, 0, 0], ["V", "6c", 0, 0, 0.2457], ["Fe", "3b", 0, 0, 0.5], ["Ru", "6c", 0, 0, 0.122], ["Ru", "6c", 0, 0, 0.3722]], "relaxed_in": "r²SCAN", "starting_structure": "a calculated one from the Alexandria database"}, "ground_state": {"method": "r²SCAN", "program": "dft", "energy_above_hull_meV_per_atom": 0, "magnetic_order": "ferrimagnetic"}, "notes_on_the_results": {"notes": ["At Ru1 the calculation gives a contact hyperfine field of −19.7 T, counted as positive along the crystal's net spin moment.", "At Ru2 the calculation gives a contact hyperfine field of −5.9 T, counted as positive along the crystal's net spin moment.", "By Löwdin's projections, Ru1's d orbitals hold 7.39 electrons, and dxy + dx²−y² − (dxz + dyz)/2 − dz² is +0.04, with z along the axis of Vzz; Ru2's d orbitals hold 7.36 electrons, and dxy + dx²−y² − (dxz + dyz)/2 − dz² is −0.04, with z along the axis of Vzz. These counts move charge from anions to cations, so they compare only between sites with like neighbours, and to about 0.03 electron. A positive imbalance makes Vzz more positive, but uneven p orbitals, which aren't counted, often outweigh it."]}, "run_times": {"this_property": ["r²SCAN single point with electric field gradients, 2 runs (8 atoms, spin-polarised): 42 s (1,728 k-points) and 78 s (4,000 k-points) on 16 vCPUs (AMD EPYC).", "r²SCAN single point (8 atoms, 1,600 k-points, spin-polarised): 44 s on 16 vCPUs (AMD EPYC).", "Together these used 44 vCPU-minutes."]}}